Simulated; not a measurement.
{"formula": "SrIrGa4", "space_group": "Cmcm", "property": "Mössbauer parameters", "of": {"nucleus": "193Ir"}, "method": {"name": "r²SCAN", "program": "dft", "known_error": "These runs use's own PAW data, which differ from the ground state's."}, "notes": ["Spin–orbit coupling is left out, which can move the gradients at and beside Ir. In our tests it moved some heavy elements' by next to nothing, and Bi's in Bi₂Se₃ by over half."], "structure": {"cell": {"a": 4.269, "b": 16.241, "c": 6.748}, "sites": [["Sr", "4c", 0, 0.3796, 0.25], ["Ir", "4c", 0, 0.7207, 0.25], ["Ga", "4a", 0, 0, 0], ["Ga", "4c", 0, 0.5695, 0.25], ["Ga", "8f", 0, 0.1874, 0.0523]], "relaxed_in": "r²SCAN", "starting_structure": "a calculated one from the Alexandria database"}, "values": {"sites": {"Ir": {"isomer_shift_mm_per_s": 0.59, "quadrupole_splitting_mm_per_s": 1.4, "Vzz_1e21_V_per_m2": 8.75, "asymmetry": 0.46, "Vzz_axis": "along c"}}}, "ground_state": {"method": "r²SCAN", "program": "dft", "energy_above_hull_meV_per_atom": 83, "magnetic_order": "none"}, "notes_on_the_results": {"notes": ["The parameters are for atoms at rest. Velocities are for the γ ray of 73 keV. The splitting has the sign of eQVzz, for the ground level's tabulated quadrupole moment Q of +751 mb (Stone, IAEA, INDC(NDS)-0833, 2021).", "By Löwdin's projections in the DFT code, Ir's d orbitals hold 8.13 electrons, and dxy + dx²−y² − (dxz + dyz)/2 − dz² is −0.02, with z along the axis of Vzz. These counts move charge from anions to cations, so they compare only between sites with like neighbours, and to about 0.03 electron. A positive imbalance makes Vzz more positive, but uneven p orbitals, which aren't counted, often outweigh it.", "The isomer shift is against Ir metal, from the density at the nucleus by a straight line that is fitted to the measured shifts of 7 sites. So few sites make the known error itself unsure, and five of them are complex ions, which we calculated in salts of our own choice.", "The remaining notes are on the crystal's structure and ground state.", "Another structure of this formula, one built by analogy with a form of SrIrIn₄, in space group Pmma, lies 45 meV per atom below the crystal."]}, "run_times": {"this_property": ["r²SCAN single point with electric field gradients (12 atoms, 864 k-points): 66 s on 4 vCPUs (Intel Xeon).", "r²SCAN single point with electric field gradients on a coarser k-mesh as a check (12 atoms, 360 k-points): 34 s on 4 vCPUs (Intel Xeon).", "r²SCAN single point (12 atoms, 360 k-points): 80 s on 4 vCPUs (Intel Xeon).", "Together these used 12 vCPU-minutes."]}}